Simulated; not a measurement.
{"formula": "Ba2ZnO3", "space_group": "C2/c", "property": "spin–orbit splittings at the band edges", "method": {"name": "r²SCAN with spin–orbit coupling", "program": "dft", "known_error": "In our tests on 11 semiconductors with no atom heavier than tellurium, r²SCAN's split-off energies were typically 5% under the measured ones (in Carrier and Wei, arXiv:cond-mat/0403409), while its gaps are usually too narrow, and its spin splittings have had only one test against measurement (Sakano et al., arXiv:1205.3005)."}, "notes": ["The bands, and so the gap, were made self-consistent with spin–orbit coupling, with no atom moved.", "The crystal has an inversion, which with time reversal keeps every level twofold, so no band's spins are split.", "Coordinates of k are in the reciprocal axes of the conventional cell.", "The remaining notes are on the crystal's structure and ground state.", "The gap in r²SCAN is typically 20 to 30% too narrow, by our tests."], "structure": {"cell": {"a": 5.85, "b": 11.374, "c": 12.583, "beta": 93.3}, "sites": [["Ba", "8f", 0.2336, 0.2051, 0.3474], ["Ba", "8f", 0.2409, 0.1037, 0.925], ["Zn", "8f", 0.2294, 0.4983, 0.8362], ["O", "4e", 0, 0.0031, 0.25], ["O", "4e", 0, 0.4063, 0.25], ["O", "8f", 0.1817, 0.3297, 0.8669], ["O", "8f", 0.2271, 0.0985, 0.5352]], "relaxed_in": "r²SCAN", "starting_structure": "a measured one from the Crystallography Open Database"}, "values": {"r²SCAN_gap_without_the_coupling_eV": 3.44, "r²SCAN_gap_with_the_coupling_eV": 3.44, "valence_top_at": "near k = (0, 0.44, 0)", "conduction_bottom_at": "Γ", "valence_spin_splitting_meV": 0, "valence_spin_splitting_coefficient_α_eV_Å": 0, "conduction_spin_splitting_meV": 0, "conduction_spin_splitting_coefficient_α_eV_Å": 0}, "ground_state": {"method": "r²SCAN", "program": "dft", "energy_above_hull_meV_per_atom": 0, "magnetic_order": "none"}, "notes_on_the_results": {"notes": ["Without the coupling, neither edge is a threefold level that lies clear of the other bands, so no split-off energy is given."]}, "run_times": {"this_property": ["r²SCAN+SOC single point with band energies (24 atoms, 24 k-points, with a search for the band edges): 13 min on 16 vCPUs (AMD EPYC)."]}}